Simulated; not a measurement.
{"formula": "Cs2AlP3O10", "space_group": "P2_1/c", "property": "refractive index and optical absorption", "method": {"name": "r²SCAN by independent particles, moved to HSE06's gap, without excitons, local fields, phonons or spin–orbit coupling", "program": "dft", "known_error": "In our tests on 54 crystals with direct gaps over 1.2 eV, it missed the refractive index measured below the gap by 3% on average, while Abbe numbers were about a quarter too high, and absorption near the edge was often only half the measured."}, "notes": ["The onsets share the error of HSE06's gap. In our tests on 19 crystals other than halides to which it gave over 6 eV, HSE06 missed the measured gap, mostly an edge of absorption, by 0.65 eV on average, and was usually too narrow.", "The remaining notes are on the crystal's structure and ground state.", "The gap in r²SCAN is typically 20 to 30% too narrow, by our tests."], "values": {"refractive_index_at_long_wavelengths": 1.56, "electronic_permittivity": 2.42, "refractive_index_at_589_nm": 1.57, "birefringence_at_long_wavelengths": 0.005, "birefringence_at_589_nm": 0.005, "abbe_number": 81, "onset_of_direct_absorption_at_1_per_μm_eV": 7.93, "onset_above_band_gap_eV": 1.39, "onset_of_direct_absorption_at_10_per_μm_eV": 8.9, "direct_absorption_at_589_nm_per_μm": 0, "efficiency_of_an_ideal_solar_cell_0.5_μm_thick_by_direct_absorption_percent": 0.0}, "structure": {"cell": {"a": 12.343, "b": 9.024, "c": 9.446, "beta": 94.89}, "sites": [["Cs", "4e", 0.0409, 0.1078, 0.24], ["Cs", "4e", 0.3549, 0.1218, 0.9968], ["Al", "4e", 0.3527, 0.6493, 0.8545], ["P", "4e", 0.1957, 0.7108, 0.5662], ["P", "4e", 0.2406, 0.0304, 0.5757], ["P", "4e", 0.4515, 0.5827, 0.1778], ["O", "4e", 0.0829, 0.6513, 0.5497], ["O", "4e", 0.1749, 0.161, 0.6079], ["O", "4e", 0.1823, 0.6163, 0.1205], ["O", "4e", 0.2522, 0.7205, 0.4294], ["O", "4e", 0.2687, 0.6353, 0.6824], ["O", "4e", 0.2723, 0.0146, 0.4255], ["O", "4e", 0.3515, 0.0362, 0.6782], ["O", "4e", 0.4361, 0.6899, 0.2978], ["O", "4e", 0.4437, 0.6531, 0.0323], ["O", "4e", 0.4483, 0.5089, 0.7828]], "relaxed_in": "r²SCAN", "starting_structure": "a measured one from the Crystallography Open Database"}, "ground_state": {"method": "r²SCAN", "program": "dft", "energy_above_hull_meV_per_atom": 0, "magnetic_order": "none"}, "notes_on_the_results": {"notes": ["Every transition is moved up by 1.06 eV, which makes the least direct gap 6.58 eV, as in HSE06. The band gap in HSE06 is 6.54 eV, and without phonons nothing is absorbed between the two.", "The transition across r²SCAN's least direct gap, at Γ, is weak: its Kane energy 2|p|²/m is 0.02 eV, as a mean over polarisations. That is summed over the 2 transitions within about 0.03 eV of the lowest. The first transition at that point whose mean Kane energy is 1 eV or more lies 1.90 eV higher.", "Direct absorption that is under 1 per μm, but can still matter in a thick piece, begins at the least direct gap of 6.58 eV.", "Some polarisation reaches 1 per μm at 7.87 eV, and at 8.01 eV all of them do, a spread of 0.14 eV. The first polarisation lies at 18° from c and the last along a, 78° apart.", "Up to 14 eV, the mean ε₂, smoothed by 0.1 eV, has a peak of 2.4 at 11.3 eV."]}, "run_times": {"this_property": ["HSE06 single point with band energies (64 atoms, 6 k-points, bands at 6 k-points): 37 s on 32 vCPUs (AMD EPYC).", "r²SCAN single point with independent-particle optics (64 atoms, 18 k-points, 419 bands, k·p interpolation between the k-points): 91 s on 16 vCPUs (AMD EPYC).", "r²SCAN single point with independent-particle optics (64 atoms, 18 k-points, 1 k-point for the optics, 142 empty bands): 40 s on 16 vCPUs (AMD EPYC).", "Together these used 55 vCPU-minutes."]}}